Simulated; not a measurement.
{"formula": "CsCrP2S7", "space_group": "C2", "property": "Bader charges", "method": {"name": "r²SCAN, with Bader's analysis of the density", "program": "our DFT code", "known_error": "In our tests on over 100 crystals, our DFT code's and VASP's mean charges of an element differed by 0.01 e in the median, and by about 0.3 e at most, in perchlorates, where our DFT code's match a calculation with all the electrons."}, "notes": ["Sites are numbered by element in the order of the structure's list, and are given only where an element's atoms differ by 0.05 e or more.", "A Bader charge is not an oxidation state: in a salt it's usually smaller, and in an alloy it also counts how the atoms share the space.", "Our own script averages the atoms' charges, and gives any maximum of the density on a bond between two like atoms of a non-metal or metalloid to those atoms.", "The remaining notes are on the crystal's structure and ground state.", "r²SCAN can choose the wrong magnetic order, or give one to a crystal that really has none."], "caution": "The crystal's structure or ground state is in some doubt; see the notes after the results.", "values": {"mean_charges_e": {"Cs": 0.87, "Cr": 1.42, "P": 1.6, "S": -0.78}, "charges_of_unlike_sites_e": {"S1": -0.61, "S2": -0.84, "S3": -0.8, "S4": -0.79}, "mean_basin_volumes_Å3": {"Cs": 39.2, "Cr": 9.9, "P": 10.3, "S": 30.4}}, "structure": {"cell": {"a": 8.635, "b": 9.656, "c": 6.95, "beta": 96.97}, "sites": [["Cs", "2a", 0, 0, 0], ["Cr", "2b", 0, 0.589, 0.5], ["P", "4c", 0.2007, 0.2411, 0.5715], ["S", "2b", 0, 0.1116, 0.5], ["S", "4c", 0.1419, 0.4149, 0.706], ["S", "4c", 0.1621, 0.618, 0.2425], ["S", "4c", 0.1805, 0.7591, 0.6606]], "relaxed_in": "r²SCAN", "starting_structure": "a measured one from the Crystallography Open Database"}, "ground_state": {"method": "r²SCAN", "program": "our DFT code", "energy_above_hull_meV_per_atom": 0, "magnetic_order": "antiferromagnetic"}, "notes_on_the_results": {"notes": ["The remaining notes are on the crystal's structure and ground state.", "Without a U, the gap in r²SCAN of a compound with moments on an open d shell can be several times too narrow."]}, "run_times": {"this_property": ["Our DFT code, r²SCAN single point with Bader charges (22 atoms, 72 k-points, spin-polarised): 29 s on 16 vCPUs (AMD EPYC)."]}}